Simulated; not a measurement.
{"property": "capture of carriers at a defect's level", "host": "β-Ga₂O₃", "formula": "Ga2O3", "space_group": "C2/m", "defect": "C on a site of O next to C on a site of O", "symbol": "C_O–C_O", "level": "(+2/+1)", "lies_on": "site 1 of O's 3 kinds (3 Ga at a mean 1.91 Å in the crystal) and site 1 of O's 3 kinds (3 Ga at a mean 1.91 Å in the crystal)", "series": ["Capture at the levels of C_O–C_O in β-Ga₂O₃", "Capture at the (+2/+1) level of C_O in β-Ga₂O₃, alone and with a neighbouring defect"], "method": "Every value is calculated by DFT, and not measured, in our plane-wave PAW DFT code. Each is under its method's name: the screened hybrid HSE06; DD-r²SCAN, which is r²SCAN with a share of 1/ε∞ = 0.265 of unscreened exact exchange; the middle-range hybrid HISS; or plain r²SCAN, whose gap is too narrow. The cell has 170 sites, on r²SCAN's lattice, with one mean-value k-point and smooth cutoffs centred on 510 eV (HSE06 and HISS) and 540 eV (DD-r²SCAN and r²SCAN). Each charge's start came from a search of many sites, shapes and spins in r²SCAN and HSE06, on an earlier build. HSE06 relaxed those starts. To find two states that a downhill path joins, one charge's structure is then given the other charge and relaxed. Each method relaxed both states at those spins, and followed each along the line through the minima, with closed shells kept unpolarised. Lower electronic states were searched for at both minima's structures, and not at the other points. The points take a looser SCF tolerance than the default, which moved a test's energy by under 0.2 meV. Where the carrier leaves its orbital on the defect, the difference of the two curves is extended as a straight line. Levels have Kumagai and Oba's correction (Phys. Rev. B 89, 195205), and count from that method's own band edges. The ions beyond the cell are added, as a second vibration that a point charge displaces, to the relaxation energies, Huang–Rhys factors, light, barriers and cross-sections. Cross-sections follow Alkauskas, Yan and Van de Walle (Phys. Rev. B 90, 075202), on each method's anharmonic curves. All take HSE06's electron–phonon coupling with the bands within 26 meV of the edge, uncorrected for the cell's charge, and a point charge's Sommerfeld factor at HSE06's harmonic mean mass. That analysis is by our own code. There is no spin–orbit coupling, dispersion term, vibrational entropy or narrowing of the gap by vibrations.", "lab_check": {"result": "This kind missed most of the marks that were set before it was compared with measurements. Only its levels passed. The figures are HSE06's, mostly for Si, Ge and GaN, and no gate oxide or silicon nitride was checked.", "levels": "Passed in HSE06 and DD-r²SCAN, and missed in the other two. 55 of 57 were found, and missed by 0.13 eV on average (10% of the gap), and by up to 0.67. DD-r²SCAN's missed by 0.13, HISS's by 0.18 and r²SCAN's by 0.28. Differences within a host missed by 0.14 eV, which is 90% of their mean size, though those over 0.2 eV had the right sign in 93% of pairs. The only three in oxides (Ga₂O₃ and ZnO) were all about 0.4 eV too shallow (34 to 71% of their depth). HSE06's gaps of GaN and AlN are 8% too narrow, and the other hybrids' 5 to 16% too wide. Oxides' gaps may be further off.", "relaxation_energies": "Missed. 20 were too large by 0.17 eV on average (53% of the measured mean), as an offset and not a factor, and the other hybrids' were larger still. In GaN about 0.07 eV of that comes from how the measured ones are defined. Changes within a host were good to 28%, and those over 0.1 eV had the right sign in 96% of pairs. Ten phonon energies were 37% too low, largely as they leave out the ions beyond the cell.", "light": "Missed. All 16 energies were too low, by 0.45 eV on average (17%; DD-r²SCAN's missed by 12% and HISS's by 11%) and by up to 1.3 in ZnO, though changes over 0.2 eV within a host all had the right sign. Ten widths in GaN were within 11% on average, but their order was unreliable.", "cross_sections": "Missed badly. 30 of 44 got a value. The 16 that release under three times their relaxation energy were off by a median factor of 10, and by up to 10⁵. The other 14 were off by a median factor of about 6,000, and by up to 10¹⁰ or more, nearly all too low, as were all 7 at attractive centres.", "barriers": "Missed. The cross-sections' own had a value for only 11, which missed by 0.02 eV on average, or as much as their size. Of the 16 classical barriers on the curves, 8 were under 0.1 eV, and the rest were 0.12 to 2.3 eV. So a high barrier or a small cross-section here doesn't show that the real capture is slow."}, "known_error": "A random sample, of 69 levels of 25 defects, was repeated in HSE06 in a cell about twice as large, at one k-point. In gaps over 2 eV the levels moved by 0.3% of the gap on average, the relaxation energies by 1.5% of their mean and the barriers by 5% of theirs. In narrower gaps those were 1.3%, 7% and 27%, the last mostly in a few cases. Cross-sections typically moved under twofold, but at worst by over 10⁵ (in Ge). By the later, fuller set of those repeats, about one in nine distances between the minima, and one in seven Huang–Rhys factors, moved by 10% or more. Searching 26 crossings in all coordinates changed their barriers by about 20% of their mean, and lowered 5 by over 0.1 eV. In a small cell, VASP's HSE06 repeated 172 sums of the two relaxation energies to 0.3% of their mean in the wider gaps, and to 0.5% in the narrower. In one more it ended in another electronic state, and was 55% higher. A barrier that rests on an extended curve is rough. Searching 61 defects again, with three times the random moves, found a lower state at 7 of their 183 stable charges (4%).", "definitions": "Q is the mass-weighted distance along the straight line from the higher charge's minimum (x = 0) to the lower's (x = 1). A charge's relaxation energy is its energy at the other's structure above its own minimum. Its phonon energy is from the cell's curvature along Q about that minimum, and its Huang–Rhys factor counts the phonons in its relaxation. A barrier on the curves is the least classical energy at which the two states meet, with the carrier at its band's edge. Tunnelling or a crossing off the line can make a real activation energy far lower, and a repulsive centre's field adds to it. Marcus's is (released − λ)²/4λ, for the mean relaxation energy λ, where the two are within twofold. A capture is inverted if it releases more than the final charge's relaxation energy. Light's energies are vertical ones, between the level and that band's edge. They're given where they lie in the gap and both charges keep the carrier on the defect, and don't show that it glows. A width is at half height, for a Gaussian. It takes one vibration along the line for all those in the cell, and so is narrower than they would give wherever soft and stiff ones both take part. A cross-section is for direct capture by many phonons alone, into one final structure, and is the coefficient over √(3kT/m), with the density-of-states mass. It leaves out capture through excited or hydrogen-like states, other vibrations, Auger capture and light, so a real one can be far larger. The carrier is taken to be in its band, though many oxides trap holes by themselves. A host's atom between the sites, with an empty site beside it, has sometimes just swung aside by about 1 Å, with its bonds whole. A small v is a vacancy.", "notes_with_values_in_HSE06_unless_they_name_another_method": ["In this host HSE06 traps a hole with no defect, about 0.24 eV from its band's edge. So a defect binds one only by as much as its level is deeper than that.", "Some of these results are doubtful; see the notes after them."], "band_gap_eV": {"HSE06": 4.21, "DD-r²SCAN": 5.54, "HISS": 5.39, "r²SCAN": 3.02}, "level_above_valence_band_eV": {"HSE06": 2.86, "DD-r²SCAN": 3.6, "HISS": 3.58, "r²SCAN": 1.93}, "distance_between_the_minima_u½Å": {"HSE06": 4.98, "DD-r²SCAN": 4.98, "HISS": 5.11, "r²SCAN": 4.83}, "longest_move_of_an_atom_Å": {"HSE06": 0.68, "DD-r²SCAN": 0.67, "HISS": 0.68, "r²SCAN": 0.65}, "part_of_each_relaxation_energy_from_ions_beyond_the_cell_eV": 0.3, "states": [{"charge": 2, "net_spin_μB": 0, "structure_in_HSE06": "One C lies between the sites, with 1 C at 1.24 Å, 2 Ga at 2.02 to 2.57 Å and 1 O at 2.52 Å. One C lies 0.40 Å from a 3-fold site of O, with 1 C at 1.24 Å and 3 Ga at 2.01 to 2.33 Å. A 3-fold site of O is empty, 1.58 Å from the C and 2.73 Å from the C. Those two atoms are 1.24 Å apart.", "relaxation_energy_eV": {"HSE06": 1.32, "DD-r²SCAN": 1.41, "HISS": 1.5, "r²SCAN": 1.16}, "phonon_energy_meV": {"HSE06": 23, "DD-r²SCAN": 23, "HISS": 23, "r²SCAN": 22}, "Huang_Rhys_factor": {"HSE06": 48.0, "DD-r²SCAN": 52.0, "HISS": 55.0, "r²SCAN": 42.0}}, {"charge": 1, "net_spin_μB": 1, "structure_in_HSE06": "One C lies 0.93 Å from a 3-fold site of O, with 1 C at 1.30 Å and 2 Ga at 1.97 to 2.13 Å. One C lies 0.93 Å from a 3-fold site of O, with 1 C at 1.30 Å and 2 Ga at 1.97 to 2.13 Å. Those two atoms are 1.30 Å apart.", "relaxation_is_a_rough_one_from_an_extended_curve_in": "r²SCAN", "relaxation_energy_eV": {"HSE06": 1.51, "DD-r²SCAN": 1.61, "HISS": 1.67, "r²SCAN": 1.42}, "phonon_energy_meV": {"HSE06": 31, "DD-r²SCAN": 32, "HISS": 32, "r²SCAN": 31}, "Huang_Rhys_factor": {"HSE06": 42.0, "DD-r²SCAN": 45.0, "HISS": 46.0, "r²SCAN": 40.0}}], "electron_capture": {"reaction": "C_O–C_O(+2) + e⁻ → C_O–C_O(+1)", "centre": "attractive", "energy_released_eV": {"HSE06": 1.35, "DD-r²SCAN": 1.94, "HISS": 1.81, "r²SCAN": 1.09}, "barrier_rests_on_an_extended_curve_in": "DD-r²SCAN and r²SCAN", "barrier_on_the_curves_eV": {"HSE06": 0.01, "DD-r²SCAN": 0.04, "HISS": 0.01, "r²SCAN": 0.03}, "Marcus's_barrier_eV": {"HSE06": 0.0, "DD-r²SCAN": 0.03, "HISS": 0.01, "r²SCAN": 0.01}, "emitted_light_eV": {"DD-r²SCAN": 0.33, "HISS": 0.15}, "absorbed_light_that_frees_the_carrier_eV": {"HSE06": 2.67, "DD-r²SCAN": 3.35, "HISS": 3.32, "r²SCAN": 2.25}, "doubts_on_the_cross_section": "A value over 1.6e-13 cm² passes what s-wave scattering allows at 300 K, so it only shows that the capture is very fast.", "direct_multiphonon_cross_section_at_300_K_cm²": {"HSE06": 8.6e-13, "DD-r²SCAN": 3.3e-13, "HISS": 8.6e-13, "r²SCAN": 3.1e-13}, "its_range_among_the_hybrids_in_decades": 0.4, "in_HSE06": {"coupling_eV_per_u½Å": 0.044, "coupling_taken_at": "C_O–C_O(+1)", "Sommerfeld_factor_at_300_K": 15.0, "coefficient_at_300_K_cm³_per_s": 1.9e-05, "cross_section_cm²": {"150 K": 1.9e-12, "450 K": 5.1e-13}, "its_activation_energy_near_300_K_eV": -0.03}}, "hole_capture": {"reaction": "C_O–C_O(+1) + h⁺ → C_O–C_O(+2)", "centre": "repulsive", "energy_released_eV": {"HSE06": 2.86, "DD-r²SCAN": 3.6, "HISS": 3.58, "r²SCAN": 1.93}, "Marcus's_barrier_eV": {"HSE06": 0.37, "DD-r²SCAN": 0.73, "HISS": 0.63, "r²SCAN": 0.08}, "emitted_light_eV": {"HSE06": 1.53, "DD-r²SCAN": 2.19, "HISS": 2.07, "r²SCAN": 0.77}, "its_width_at_0_K_eV": {"HSE06": 0.45, "DD-r²SCAN": 0.46, "HISS": 0.47, "r²SCAN": 0.43}, "absorbed_light_that_frees_the_carrier_eV": {"DD-r²SCAN": 5.21, "HISS": 5.24}, "doubts_on_the_cross_section": "A point charge overstates the repulsion of so heavy or weakly screened a carrier.", "direct_multiphonon_cross_section_at_300_K_cm²": {"HSE06": "under 1e-24", "DD-r²SCAN": "under 1e-24", "HISS": "under 1e-24", "r²SCAN": 5.8e-22}, "in_HSE06": {"coupling_eV_per_u½Å": 0.0095, "coupling_taken_at": "C_O–C_O(+2)", "Sommerfeld_factor_at_300_K": 1.4e-05}}, "agreement_between_methods": {"the_level_lies": {"in the gap's upper half": "HSE06, DD-r²SCAN, HISS and r²SCAN"}, "the_lower_barrier_on_the_curves_is": {"the electron's": "HSE06, DD-r²SCAN, HISS and r²SCAN"}, "the_electron's_capture_is": {"not inverted": "HSE06 and r²SCAN", "inverted": "DD-r²SCAN and HISS"}, "the_hole's_capture_is": {"inverted": "HSE06, DD-r²SCAN, HISS and r²SCAN"}, "range_of_λ_among_the_hybrids_as_percent_of_its_mean": 11}, "atoms_in_HSE06": {"orbital_that_takes_the_carrier": "By Löwdin's projections at x = 0.5 and one k-point, which can make like atoms differ, it has 28% on C1 (mostly p), 18% on C2 (mostly p), 10% on Ga4 (mostly p), 6% on Ga6 (mostly s), 6% on Ga1 (mostly s) and 6% on Ga2 (mostly s), and 2% on the half of the atoms that is furthest from the defect.", "bonds_and_near_distances_that_change_most_Å_from_+2_to_+1": ["Ga4–C1 2.914 → 2.133", "Ga5–C2 2.297 → 3.000", "Ga6–C2 2.330 → 2.133", "Ga4–O4 1.886 → 2.016", "Ga7–O2 2.267 → 2.139", "O3–Ga8 2.083 → 1.984"], "columns": "atom | place at x = 0, in Å from the defect's middle | move to x = 1, in Å | moments at x = 0 and 1, in μB | Bader charges likewise", "nearest_atoms": ["C1 | 0.01 -0.01 -0.26 | -0.44 0.18 0.48 | 0.00 0.21 | -0.63 -0.76", "C2 | 1.03 -0.72 -0.39 | -0.28 0.49 0.22 | 0.00 0.21 | -0.55 -0.76", "Ga1 | 1.89 -0.80 1.42 | -0.02 0.04 -0.05 | 0.00 0.09 | 1.90 1.82", "Ga2 | -1.50 0.69 -1.38 | -0.04 0.01 0.07 | 0.00 0.09 | 1.89 1.82", "Ga3 | -1.45 2.42 2.01 | 0.02 -0.05 -0.02 | 0.00 0.00 | 2.01 2.01", "Ga5 | 1.72 -2.38 -1.82 | 0.03 -0.06 -0.11 | 0.00 0.00 | 2.01 2.01", "O1 | -1.59 0.71 3.10 | 0.03 0.04 0.04 | 0.00 0.01 | -1.33 -1.34", "O2 | 0.44 2.16 2.40 | 0.04 0.07 0.06 | 0.00 0.00 | -1.34 -1.34", "O3 | 0.44 -0.82 2.57 | 0.09 -0.01 0.09 | 0.00 0.03 | -1.34 -1.34", "O4 | -1.58 -2.38 3.33 | 0.03 0.06 -0.09 | 0.00 0.00 | -1.35 -1.35", "Ga7 | 0.34 3.82 3.94 | 0.01 -0.03 -0.02 | 0.00 0.00 | 2.04 2.05", "Ga8 | 0.33 -2.33 3.99 | -0.01 0.03 -0.03 | 0.00 0.00 | 2.05 2.05"]}, "curves_in_HSE06": {"columns": "x | Q in u½Å | the cell's energy in eV above its own minimum, of C_O–C_O(+2) | of C_O–C_O(+1). Brackets mark a point that the curve leaves out, as one charge's electrons are changing their state there or before it, and a dash one that wasn't obtained.", "points": ["-0.87 | -4.31 | 2.677 | –", "-0.70 | -3.49 | 1.467 | –", "-0.52 | -2.57 | 0.660 | –", "-0.33 | -1.63 | 0.221 | (1.637)", "0.00 | 0.00 | 0.000 | 1.208", "0.17 | 0.83 | 0.038 | 0.979", "0.33 | 1.66 | 0.138 | 0.725", "0.50 | 2.49 | 0.285 | 0.468", "0.67 | 3.32 | 0.474 | 0.238", "0.83 | 4.15 | 0.712 | 0.068", "1.00 | 4.98 | 1.024 | 0.000", "1.25 | 6.21 | 1.723 | 0.214", "1.40 | 6.97 | 2.400 | 0.641", "1.56 | 7.78 | 3.417 | 1.440", "1.72 | 8.56 | 4.783 | 2.637"]}, "host_crystal": {"primitive_cell_Å": ["0.0000 3.0398 0.0000", "-1.3888 0.0000 5.6410", "6.1283 -1.5199 0.0022"], "supercell_matrix": [[-2, -2, -1], [-4, 1, 0], [1, -1, -2]], "nearest_image_Å": 12.6, "means_over_directions_in_r²SCAN": {"optical_permittivity": 3.78, "static_permittivity": 11.0, "mean_longitudinal_optical_phonon_meV": 80}, "masses_of_one_band_and_valley_in_HSE06": {"electron": {"density_of_states": 0.27, "harmonic_mean": 0.27}, "hole": {"density_of_states": 3.7, "harmonic_mean": 3.6}}}, "notes_on_the_results": {"notes_with_values_in_HSE06_unless_they_name_another_method": ["In C_O–C_O(+2), C has left its site.", "In HSE06, DD-r²SCAN, HISS and r²SCAN an atom moves by over 0.6 Å, so one straight vibration describes the change only roughly."]}, "run_times": ["HSE06 relaxation and search for lower electronic states in our DFT code, 3 runs (170 atoms): 24 to 26 s each on one H100.", "HSE06 in our DFT code: both charges' relaxations, the points of both curves, and the searches for lower electronic states (170 atoms): 193 s on one H100.", "HSE06 relaxation of the perfect supercell, and band edges in the primitive cell, in our DFT code (170 atoms): 19 s on one H200.", "HSE06 electron–phonon couplings with the band edges in our DFT code (170 atoms): 188 s on one H100.", "DD-r²SCAN in our DFT code: both charges' relaxations, the points of both curves, and the searches for lower electronic states (170 atoms): 261 s on one H100.", "DD-r²SCAN relaxation of the perfect supercell, and band edges in the primitive cell, in our DFT code (170 atoms): 17 s on one H200.", "HISS in our DFT code: both charges' relaxations, the points of both curves, and the searches for lower electronic states (170 atoms): 328 s on one H100.", "HISS relaxation of the perfect supercell, and band edges in the primitive cell, in our DFT code (170 atoms): 51 s on one H200.", "r²SCAN in our DFT code: both charges' relaxations, the points of both curves, and the searches for lower electronic states (170 atoms): 1,126 s on 32 vCPUs (AMD EPYC 9755).", "r²SCAN relaxation of the perfect supercell, and band edges in the primitive cell, in our DFT code (170 atoms): 20 s on 32 vCPUs (AMD EPYC)."]}